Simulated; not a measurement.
{"formula": "RbFe(SO4)2", "space_group": "P-3", "property": "quasiparticle band gap", "method": {"name": "G₀W₀ from r²SCAN, without phonons or spin–orbit coupling, but for the values that name the coupling", "program": "VASP 6.6.1", "known_error": "In our tests on 16 magnetic insulators of 3d metals, G₀W₀ from r²SCAN missed the measured gap, mostly an optical one, by 0.35 eV on average and by 1.1 at worst, and was usually too narrow."}, "notes": ["The d orbitals of Fe are filled as in the ground state, but neither r²SCAN nor G₀W₀ has a U.", "Whether the gap is direct is judged in the zone of the magnetic cell, which is twice as large as the crystal's primitive cell and folds its bands.", "Excitations within a partly filled d shell can absorb light far below this gap.", "VASP gives the quasiparticle levels, in the ground state's magnetic order, and our own scripts extrapolate them in k-points and basis and interpolate them between k-points.", "The remaining notes are on the crystal's structure and ground state.", "r²SCAN+U can choose the wrong magnetic order, or give one to a crystal that really has none."], "caution": "Some of these results are doubtful; see the notes after them.", "values": {"band_gap_eV": 4.38, "gap_type": "indirect, but nearly direct", "least_direct_gap_eV": 4.42, "numerical_error_eV": 0.21, "band_gap_with_spin_orbit_eV": 4.37, "band_gap_in_r²SCAN_eV": 2.05, "quasiparticle_weight_at_valence_top": 0.72, "quasiparticle_weight_at_conduction_bottom": 0.63}, "structure": {"cell": {"a": 4.871, "c": 8.328}, "sites": [["Rb", "1a", 0, 0, 0], ["Fe", "1b", 0, 0, 0.5], ["S", "2d", "1/3", "2/3", 0.2964], ["O", "2d", "1/3", "2/3", 0.1222], ["O", "6g", 0.0703, 0.36, 0.3569]], "relaxed_in": "r²SCAN+U (U = 2.5 eV on Fe)", "starting_structure": "a calculated one from the Materials Cloud three-dimensional crystals database, as copied in the data set Massive Atomic Diversity"}, "ground_state": {"method": "r²SCAN+U", "program": "our DFT code", "energy_above_hull_meV_per_atom": 0, "band_gap_eV": 2.61, "magnetic_order": "antiferromagnetic"}, "notes_on_the_results": {"notes": ["Other k-points, in another valley or along a flat band, lie so near an edge in energy that whether the gap is direct is too close to tell.", "By their charge within the atoms' spheres, the states at the top are 64% O p and 20% Fe d, and those at the bottom 85% Fe d. In these runs r²SCAN's own gap is 2.05 eV, and these two states lie 2.10 eV apart in it. The electrons' permittivity ε∞, in the RPA on r²SCAN's orbitals, is 2.9 on the finest mesh. The quasiparticles' weights Z are 0.72 at the top and 0.63 at the bottom.", "Convergence: meshes of 8 and 12 k-points, with the screening and the empty bands cut off at 100 eV, put the two edge states 4.58 eV apart. Extrapolating the mesh changes that by 0.00 eV, and extrapolating the basis by −0.20 eV. These steps are numerical, and only their sum is G₀W₀'s gap. The basis's effect was found on a coarse mesh, in the chemical cell with parallel spins, with cutoffs of up to 340 eV, and carried to these states by a fit on their orbitals. The gap's numerical error is about ±0.21 eV, mostly from the basis.", "With spin–orbit coupling and the spins along c, the gap is 4.37 eV. The shifts are those of like states in PBEsol+U, at the edges' k-points and others near them in energy. They are found in a fixed potential, so any reordering of the d orbitals is left out. Self-consistent r²SCAN+U was tried first, but didn't finish, or didn't reach this state or find its like levels."]}, "run_times": {"this_property": ["Our DFT code, r²SCAN+U single point with band energies (24 atoms, 144 k-points, bands at 4 k-points, spin-polarised): 18 s on 16 vCPUs (AMD EPYC)."]}}